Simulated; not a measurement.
{"formula": "ScPtGaGe", "space_group": "Cmc2_1", "property": "orbital make-up of the electronic states", "method": {"name": "r²SCAN, with Löwdin's projections of the states", "program": "our DFT code", "known_error": "In our tests on 61 crystals, our DFT code and VASP agreed within 0.05 eV on a centre and 1 point on a share nine times in ten, but another choice of orbitals often changes a share by 10 to 60% of itself, and typically moves a centre by 0.1 eV, or by 0.3 for an early metal's d and 0.7 for a metal's p."}, "notes": ["Our DFT code projects the states on free atoms' orbitals, made orthogonal by Löwdin's method, and our own script averages over energy, so counts and shares are approximate.", "A shell's centre is the mean energy of the middle 80% of its filled states, over all its element's atoms, and its marks are the means around their 10% and 90% points. Its count includes its share of the bonds, so a formally empty shell has one too.", "Energies are from the Fermi level, and states are counted down to −12 eV, or −17 for Sc 3d, Ga 4s, Ga 4p, Ge 4s and Ge 4p. A shell may have gaps between its marks, so its centre is a mean and needn't be a level. Weight in a distant band can pull a mark far out, and the centre too.", "Densities of states are of both spins, and are converged to about 5%, except beside narrow peaks and in dips. Those at the Fermi level are averaged over about 0.1 eV, so beside a steep edge they take in its tail.", "The rest of the states lies in shells that aren't named, such as most elements' outer s, or in no orbital, as between the atoms. Most metals' empty p shells aren't projected on, so their neighbours' counts and shares take in part of that weight.", "The d shell of Sc is wide enough to take in part of the neighbours' states, so its weight in the filled states and at the Fermi level can be too high.", "These states are calculated without spin–orbit coupling, which would split Pt 5d."], "structure": {"cell": {"a": 4.222, "b": 9.851, "c": 6.506}, "sites": [["Sc", "4a", 0, 0.0832, 0], ["Pt", "4a", 0, 0.2025, 0.4995], ["Ga", "4a", 0, 0.3746, 0.2037], ["Ge", "4a", 0, 0.3739, 0.7945]], "relaxed_in": "r²SCAN", "starting_structure": "a calculated one from the Open Quantum Materials Database"}, "values": {"filled_shells": {"Sc 3d": {"electrons_per_atom": 1.9, "centre_eV": -2.64, "lower_mark_eV": -7.2, "upper_mark_eV": -0.4}, "Pt 5d": {"electrons_per_atom": 8.9, "centre_eV": -4.55, "lower_mark_eV": -6.3, "upper_mark_eV": -2.6}, "Ga 4s": {"electrons_per_atom": 1.1, "centre_eV": -7.59, "lower_mark_eV": -11.2, "upper_mark_eV": -2.5}, "Ga 4p": {"electrons_per_atom": 2.4, "centre_eV": -4.29, "lower_mark_eV": -9.7, "upper_mark_eV": -1.2}, "Ge 4s": {"electrons_per_atom": 1.3, "centre_eV": -9.76, "lower_mark_eV": -11.7, "upper_mark_eV": -3.7}, "Ge 4p": {"electrons_per_atom": 2.9, "centre_eV": -4.41, "lower_mark_eV": -8.0, "upper_mark_eV": -1.4}}, "states_at_the_fermi_level_per_eV_per_atom": 0.41, "mean_states_per_eV_per_atom_in_ranges_from_the_fermi_level": {"−1.5 to 0 eV": 0.3, "−0.3 to 0 eV": 0.26, "0 to 0.3 eV": 0.5, "0 to 1.5 eV": 0.62}, "shares_at_the_fermi_level_percent": {"Sc 3d": 42, "Pt 5d": 17, "Ga 4p": 12, "Ge 4p": 11, "Ge 4s": 6, "Ga 4s": 5, "the rest": 6}, "states_at_the_fermi_level_per_eV_per_atom_of_its_element": {"Sc 3d": 0.69, "Pt 5d": 0.29, "Ga 4s": 0.086, "Ga 4p": 0.19, "Ge 4s": 0.092, "Ge 4p": 0.19}}, "ground_state": {"method": "r²SCAN", "program": "our DFT code", "energy_above_hull_meV_per_atom": 67, "magnetic_order": "none"}, "notes_on_the_results": {"notes": ["Within 1.5 eV of the Fermi level the density of states, per eV and atom and averaged over about 0.1 eV, is highest (1.03) at +1.35 eV. Within 1.5 eV of the Fermi level it is lowest (0.19) at −0.30 eV."]}, "run_times": {"this_property": ["Our DFT code, r²SCAN single point with density of states (8 atoms, 486 k-points, 2,890-point k-mesh for the density of states): 62 s on 16 vCPUs (Intel Xeon)."]}}